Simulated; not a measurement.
{"formula": "GeSb4Te7", "space_group": "P-3m1", "property": "barrier to an ion's migration", "of": {"ion": "Te", "charge": -2, "mechanism": "vacancy", "path": "the easiest"}, "method": {"name": "HSE06 in a supercell, on paths from nudged elastic bands in the learned potential PET-MAD", "program": "The DFT code, with UPET 0.3.1 and ASE 3.30 for the paths", "known_error": "In our tests on 21 barriers of charged defects in insulators, nearly all of them vacancies, HSE06 missed the measured one by 0.16 eV on average and was too low in 17, where r²SCAN missed by 0.13 eV."}, "notes": ["The barrier is the least energy, above the lowest form of one isolated vacancy, at which the hops that were found join into an endless path. The energy to make the vacancy, its binding to other defects, and zero-point motion are left out.", "The potential's own values and the size corrections come from structures that the learned potential PET-MAD relaxed and DFT didn't. The potential was trained on r²SCAN, and has no notion of charge.", "Each energy has its own size correction, for the strain between the defect and its periodic copies, which the potential finds in a cell of 324 atoms.", "HSE06 samples the supercell's whole zone with a mesh of 4 k-points.", "An element's sites are numbered in the order in which the structure lists them.", "Fixed settings of the search for hops, unless a run says otherwise: BFGS relaxes the defect's forms to 0.015 eV/Å or for 150 steps, whichever comes first. A band starts with 5 to 9 images between its ends, and has springs of 1 eV/Å² and the improved tangent. FIRE moves it to 0.3 eV/Å or for 25 steps, and then, with its top image climbing and looser limits for the others, to 0.04 eV/Å or for 80 steps. A band that passes a resting place is split there. A top image that hasn't settled is then moved on its own, by BFGS. A hop is given up if its ends relax to other places, if over 0.12 eV/Å is left on its top image, or if an atom jumps over 2.2 Å between images. In a larger cell BFGS relaxes each form and saddle to 0.01 eV/Å or for 110 steps, with a saddle kept from moving along its band. Any band still running 120 minutes into the search is stopped, and so is any relaxation at 180 minutes.", "Fixed settings of DFT's correction of a hop: it takes up to 10 quasi-Newton steps, which start from the potential's force constants and move no atom over 0.2 Å. They end once the next is predicted to change the energy by under 0.02 eV, or 0.06 after the last that is allowed, and that change is added. A saddle whose first forces reach 0.15 eV/Å (rms) is also tested by a step off it, if any step is left. HSE06 takes its own such steps after the semilocal functional's, from that one's geometry and force constants wherever it has settled the cell.", "The values leave out spin–orbit coupling.", "The remaining notes are on the crystal's structure and ground state.", "Without spin–orbit coupling, a narrow gap in r²SCAN+rVV10 of a compound of Sb, Te, Hg or Tl can be too wide as well as too narrow.", "With spin–orbit coupling a gap in r²SCAN+rVV10 is usually too narrow, so it needn't be nearer the real one than the gap without."], "caution": "Some of these results are doubtful; see the notes after them.", "structure": {"cell": {"a": 4.27, "c": 24.055}, "sites": [["Ge", "1a", 0, 0, 0], ["Sb", "2d", "1/3", "2/3", 0.1528], ["Sb", "2d", "1/3", "2/3", 0.4176], ["Te", "1b", 0, 0, 0.5], ["Te", "2c", 0, 0, 0.2234], ["Te", "2d", "1/3", "2/3", 0.6533], ["Te", "2d", "1/3", "2/3", 0.9304]], "relaxed_in": "r²SCAN+rVV10", "starting_structure": "a calculated one from the Materials Project"}, "values": {"barrier_eV": 0.94, "path_crosses_the_crystal": "in the ab plane", "hops_calculated_in_DFT": [{"between": "Te2 and Te3", "length_Å": 3.86, "saddle_above_the_lowest_form_eV": 0.94}], "energy_above_the_lowest_form_eV": {"Te2": 0.0, "Te3": 0.1, "Te1": 0.22, "Te4": 0.25}, "neighbours_of_the_moving_ion": {"at_the_limiting_saddle": "1 Sb at 2.78 Å, 1 more Sb at 3.37 Å and 4 Te at 3.44 to 3.92 Å", "nearest_other_atom_there": "Sb at 4.11 Å", "nearest_Sb_there_had_they_not_moved": "3.69 Å", "nearest_Sb_when_it_is_on_its_lattice_site": "3 at 3.00 Å"}, "size_correction_in_the_barrier_eV": -0.01, "by_the_learned_potential_alone": {"barrier_eV": 1.07, "energies_along_the_limiting_hop_without_size_correction_eV": [0.0, 0.09, 0.61, 1.07, 0.72, 0.52, 0.38, 0.22, 0.16], "limiting_hop_bows_by_Å": 0.2}}, "ground_state": {"method": "r²SCAN+rVV10", "program": "dft", "energy_above_hull_meV_per_atom": 2, "magnetic_order": "none"}, "notes_on_the_results": {"notes": ["The supercell has 108 atoms and repeats every 12.8 Å, with the crystal's lattice held. The vacancy is made by removing Te²⁻, against a uniform background charge, so no polaron goes with it. The lattice is r²SCAN+rVV10's, and HSE06's own could give another barrier. Nothing is added to HSE06 for the dispersion forces that the ground state's method has. The potential has no notion of charge, so its own energies may be those of another charge.", "As the potential relaxes it, without DFT, the vacancy is lowest at Te2. It is 0.10 eV higher at Te4, 0.12 eV higher at Te1 and 0.17 eV higher at Te3.", "For comparison, r²SCAN+rVV10 by the DFT code puts the limiting saddle 0.99 eV above the same form of the vacancy, with the same correction for the cell's size, where HSE06 has 0.94.", "On the vacancy as r²SCAN+rVV10 had relaxed it, HSE06 found forces of 0.12 eV/Å (rms), and took 1 step, which moved atoms by up to 0.05 Å. On the saddle as r²SCAN+rVV10 had relaxed it, HSE06 found forces of 0.12 eV/Å (rms), and took 2 steps, which moved atoms by up to 0.08 Å.", "To the potential this lattice is squeezed, with a mean pressure of 1.0 GPa, which can shift its own values.", "In the supercell the potential has 1.07 eV for the saddle that limits its own easiest path, and on the same structures, with no atom moved, a second potential, PET-OMat, has 0.93 eV.", "The search follows a limited number of forms and hops, and can miss a lower path. Of 12 candidate hops, 8 were followed to a saddle."]}, "run_times": {"this_property": ["HSE06 single point (12 atoms, 25 k-points): 18 s on 16 vCPUs (AMD EPYC).", "HSE06 single point, 11 runs (107 atoms, 4 k-points, charged cell): 4.5 to 13 min each on 32 vCPUs, summing to 1.7 h.", "r²SCAN+rVV10 single point (12 atoms, 25 k-points): 9 s on 4 vCPUs (Intel Xeon).", "r²SCAN+rVV10 single point, 8 runs (107 atoms, 4 k-points, charged cell): 39 to 83 s each on 16 vCPUs, summing to 7.6 min.", "The learned potential PET-MAD, relaxations and nudged elastic bands for a vacancy's hops (107 atoms, at least 8 paths, minima and saddles relaxed again with 323 atoms): 31 min on 16 vCPUs (AMD EPYC).", "The learned potential PET-MAD, finite-difference Hessian to precondition DFT's steps, 5 runs (107 atoms): 73 s to 2.2 min each on 4 vCPUs (AMD EPYC), summing to 9.9 min.", "Together these used 67 vCPU-hours."]}}